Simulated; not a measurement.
{"formula": "Al2Si2O7", "space_group": "C2/c", "property": "point defect", "of": {"defect": "Si vacancy"}, "method": {"name": "r²SCAN supercell at one k-point, searched from several starting structures in PBEsol, corrected for its size, and set against HSE06's band edges", "program": "VASP 6.6.1, with our DFT code for the band edges and the permittivity, and pydefect 0.10.1 for the correction", "known_error": "This sort of defect wasn't checked systematically, but donors' levels deeper than 0.1 eV were 0.4 eV from measured ones on average, and anion vacancies' 0.6 eV; formation energies were 0.5 eV off for Schottky and Frenkel pairs, nearly all in halides, and a like calculation of neutral oxygen vacancies was 0.8 eV off."}, "notes": ["Charges from +2 to −4 were calculated, in a supercell of 88 atoms whose images lie 9.5 Å apart. There, at one mean-value k-point, away from Γ, VASP relaxed 61 defect structures with PBEsol, and then, with r²SCAN, the best at each charge that the defect held. A relaxation stops, often at its first step in the second functional, once it is predicted to gain under 4 meV more in the first or 8 meV in the second, and that gain is counted. One that runs out of steps may have up to 50 meV left. The size correction (after Kumagai and Oba) uses a static permittivity of 5.7 to 7.1 by axis.", "The remaining notes are on the crystal's structure and ground state.", "The gap in r²SCAN is typically 20 to 30% too narrow, by our tests."], "caution": "Some of these results are doubtful; see the notes after them.", "values": {"host_band_gap_eV": 7.19, "stable_charges": [2, 1, 0, -2, -3, -4], "further_charges_may_be_stable": true, "transition_levels": [{"charges": "+2/+1", "above_valence_band_eV": 1.35, "below_conduction_band_eV": 5.83}, {"charges": "+1/0", "above_valence_band_eV": 1.91, "below_conduction_band_eV": 5.28}, {"charges": "0/-2", "above_valence_band_eV": 3.12, "below_conduction_band_eV": 4.06}, {"charges": "-2/-3", "above_valence_band_eV": 3.89, "below_conduction_band_eV": 3.3}, {"charges": "-3/-4", "above_valence_band_eV": 5.03, "below_conduction_band_eV": 2.15}], "formation_energy_with_fermi_level_at_valence_band_top_eV": {"+2": 4.2, "+1": 5.56, "0": 7.46, "-1": 10.73, "-2": 13.71, "-3": 17.6, "-4": 22.63}, "formation_energy_with_fermi_level_in_mid_gap_eV": 6.52, "growth_for_these_energies": {"favours_the_defect": "most", "chemical_potentials_from_elements_at_0_K_eV": {"Si": -6.86}, "in_equilibrium_with": ["the phases into which the crystal would decompose, in its place", "O₂ gas at 1000 K and 1 bar", "solid SiO₂ from the Materials Project"]}, "opposite_growth": {"chemical_potentials_from_elements_at_0_K_eV": {"Si": 0.0}, "in_equilibrium_with": ["the phases into which the crystal would decompose, in its place", "elemental Si"], "adds_to_formation_energy_eV": 6.86}, "unpaired_electrons": {"+2": 0, "+1": 1, "0": 0, "-2": 2, "-3": 1, "-4": 0}, "capture_of_a_carrier": {"charge_before": -3, "captures": "hole", "zero_phonon_line_eV": 3.89, "relaxation_energy_eV": 1.0, "mean_phonon_energy_meV": 71, "huang_rhys_factor": 14.0, "classical_barrier_to_nonradiative_capture_eV": 2.09, "emission_peak_if_radiative_eV": 2.89, "emission_width_at_300_K_eV": 0.67}}, "structure": {"cell": {"a": 6.91, "b": 7.656, "c": 9.4, "beta": 111.5}, "sites": [["Al", "8f", 0.1753, 0.0743, 0.4782], ["Si", "8f", 0.2386, 0.2533, 0.7953], ["O", "4e", 0, 0.6817, 0.25], ["O", "8f", 0.1078, 0.0901, 0.1055], ["O", "8f", 0.2144, 0.4209, 0.106], ["O", "8f", 0.2192, 0.2685, 0.366]], "relaxed_in": "r²SCAN", "starting_structure": "a calculated one from the Materials Project"}, "ground_state": {"method": "r²SCAN", "program": "our DFT code", "energy_above_hull_meV_per_atom": 8, "magnetic_order": "none"}, "notes_on_the_results": {"notes": ["Aligned by the mean electrostatic potential, HSE06's valence-band top lies 0.89 eV below r²SCAN's, and its conduction-band bottom 0.22 eV above r²SCAN's, whose gap is 6.07 eV with the supercell's settings. Unless it is said below, a deep level stays put while those edges move, so its depth changes by that edge's shift.", "The level (0/−2) takes more than one electron at once (negative U), and there the charge −1 lies 0.14 eV higher.", "At a charge of −4, one Al atom nearby moves 1.0 Å towards the site, and then has 4 O at 1.74 to 1.94 Å. At a charge of −3, with one unpaired electron and 85% of the atoms' spin on one O, one Al atom nearby moves 1.5 Å towards the site, and then has 4 O at 1.69 to 1.96 Å. At a charge of −2, with two unpaired electrons and 88% of the atoms' spin on three O, one Al atom nearby moves 1.4 Å towards the site, and then has 4 O at 1.74 to 1.88 Å. At a charge of 0, one Al atom nearby moves 1.5 Å towards the site, and then has 4 O at 1.73 to 1.92 Å, and 3 atoms have between them formed 2 O–O bonds of 1.44 to 1.48 Å. At a charge of +1, with one unpaired electron and 79% of the atoms' spin on two O, one O atom nearby moves 1.8 Å, into the empty site, and then has 2 O at 1.39 to 1.44 Å.", "These energies put the crystal 8 meV per atom above its competing phases of other formulas, which is within the functional's error, so it is taken as level with them, which narrows the chemical potentials' range or fixes them.", "At a charge of −3 the defect can capture a hole from the valence-band top, which frees 3.89 eV. The atoms then move, by 3.2 amu^½ Å in mass-weighted distance, and give 1.00 eV to phonons, so the emission peaks at 2.89 eV. Of that relaxation, 0.32 eV is the correction for the cell's size, mostly for the ions' polarisation beyond it. The motion and its forces are only those within the cell. By the forces that set off that motion, the phonons' mean energy is 71 meV, and so the Huang–Rhys factor is 14. That makes the band 0.63 eV wide at half its height in the cold, and 0.67 eV at 300 K. The two states' parabolas cross 2.1 eV up, which is the classical barrier to capture without light. Any error in HSE06's gap passes into these energies. Stiff modes rule the phonons' mean energy, so the Huang–Rhys factor is a lower bound. The hole is taken from its band's edge, though by this method it first traps itself in this crystal, by 0.95 eV, which would lower the zero-phonon line by as much. In our tests in GaN, this method's emission peaks were 0.15 to 0.9 eV too low.", "At a charge of +2 and 0 at least one starting structure didn't settle, or rearranged the whole cell, and is left out. At a charge of −2 or above, the vacancy's holes can bond the anions around it in many ways. So further starting structures brought those anions together, or moved one towards the empty site. The most promising new structures, if any, were also relaxed in r²SCAN, and count where it finds them clearly lower. A still lower one isn't ruled out.", "With the Fermi level at the conduction-band bottom, Al on Si's site and a distant vacancy of Al together cost 4.4 eV less, so there this vacancy may turn into such a pair.", "O₂ is taken as no richer than at 1000 K and 1 bar, and all else is at 0 K. With the Fermi level less than 1.53 eV below the conduction-band bottom its energy is below zero, so it would form until it had pushed the Fermi level back.", "The size correction reaches 4.8 eV, so the energy at a charge of −2, −3 and −4 is less sure. Its structure at a charge of +2 isn't described here, and may differ by bonds that are broken or made. Each charge's spin was chosen at a k-point that splits degenerate levels, and in PBEsol unless another came close there, so a higher one may be the true one. Only the nearest neighbours are listed, so longer bonds may be left out. HSE06 often makes so wide a gap too narrow, by a few tenths of an eV or, in the widest, by over 2 eV, so levels may lie further from one edge or both than is given, and one just inside the true gap may be missed. The edges' error also passes into the formation energies of charged states, and of those with a shallow or localised carrier."]}, "run_times": {"this_property": ["Our DFT code, r²SCAN single point (22 atoms, 45 k-points): 8 s on 4 vCPUs (AMD EPYC).", "Our DFT code, HSE06 single point (22 atoms, 30 k-points): 32 s on 16 vCPUs (AMD EPYC).", "Our DFT code, r²SCAN single point with band energies (22 atoms, 108 k-points, bands at 4 k-points): 6 s on 16 vCPUs (AMD EPYC).", "Our DFT code, r²SCAN DFPT Γ-point phonons, permittivity and Born charges with their ground state (22 atoms, 45 k-points, further k-points of its own for the field's response): 4 s on one H100 GPU.", "pydefect, finite-size charge corrections, 53 runs: 1 to 5 s each on 4 vCPUs, summing to 2.7 min.", "Its runs, timed or not, include those on the perfect crystal, and any on an element, but not those behind its hull of competing phases."]}}